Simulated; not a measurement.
{"formula": "BaHfN2", "space_group": "P4/nmm", "property": "quasiparticle band gap", "method": {"name": "G₀W₀ from r²SCAN, without phonons or spin–orbit coupling, but for the values that name the coupling", "program": "dft", "known_error": "In our tests on nine chalcogenides, nitrides and silicides of early transition metals, G₀W₀ from r²SCAN missed the measured gap by 0.15 eV on average, and was usually too wide."}, "notes": ["For the gap with spin–orbit coupling, each band edge is moved as the coupling moves it in r²SCAN.", "The DFT code gives the quasiparticle levels, and our own scripts extrapolate them in plane waves and k-points and interpolate them onto a denser mesh of k-points."], "caution": "Some of these results are doubtful; see the notes after them.", "structure": {"origin_choice": 2, "cell": {"a": 4.132, "c": 8.394}, "sites": [["Ba", "2c", 0.25, 0.25, 0.3486], ["Hf", "2c", 0.25, 0.25, 0.9145], ["N", "2a", 0.75, 0.25, 0], ["N", "2c", 0.25, 0.25, 0.679]], "relaxed_in": "r²SCAN", "starting_structure": "a calculated one from the Materials Project"}, "values": {"band_gap_eV": 2.52, "gap_type": "direct, or nearly so", "valence_top_at": "Z", "conduction_bottom_at": "Z", "least_direct_gap_eV": 2.52, "numerical_error_eV": 0.07, "quasiparticle_weight_at_valence_top": 0.76, "quasiparticle_weight_at_conduction_bottom": 0.8, "gap_between_the_same_states_in_r²SCAN_eV": 1.69, "gap_between_the_same_states_with_bare_exchange_eV": 9.2, "band_gap_with_spin_orbit_eV": 2.43, "least_direct_gap_with_spin_orbit_eV": 2.43}, "measured": ["Measured: band gap 2.17 eV (polycrystal, optical absorption edge).", "Measured: smallest direct gap 2.18 eV (298 K, diffuse reflectance)."], "ground_state": {"method": "r²SCAN", "program": "dft", "energy_above_hull_meV_per_atom": 0, "band_gap_eV": 1.67, "band_gap_with_spin_orbit_eV": 1.6, "magnetic_order": "none"}, "notes_on_the_results": {"notes": ["Other k-points, in another valley or along a flat band, lie so near an edge in energy that whether the gap is direct is too close to tell. Taken at face value, the valence band is 0.02 eV lower at A than at Z, and the conduction band is about as high at Γ as at Z.", "In r²SCAN the valence-band top is at A, where G₀W₀'s band is too near its own top to tell which is higher.", "In r²SCAN the conduction-band bottom is at Γ, where G₀W₀'s band is too near its own bottom to tell which is lower.", "On 64 k-points, with the screening and the empty bands cut off at 100 eV, G₀W₀'s gap is an unconverged 2.22 eV. Extrapolating the mesh, from 16 and 64 points, changes that by +0.02 eV. Extrapolating the basis, by runs with harder PAW files and cutoffs of up to 260 eV on a coarser mesh, and by a remainder that is fitted to higher cutoffs in small cells, changes it by +0.28 eV. The numerical error is about ±0.07 eV, mostly from the basis."]}, "run_times": {"this_property": ["G₀W₀@r²SCAN quasiparticle energies with their ground state, 6 runs (8 atoms): from 9 s (4 k-points, 371 bands, 100 eV screening cutoff) to 46 s (4 k-points, 1,411 bands, 260 eV screening cutoff) on 4 vCPUs (AMD EPYC), summing to 2.3 min.", "r²SCAN single point with band energies (8 atoms, 64 k-points, bands at 6 k-points): 6 s on 4 vCPUs (AMD EPYC).", "r²SCAN+SOC single point with band energies (8 atoms, 64 k-points, with a search for the band edges over many further k-points): 8 s on 16 vCPUs (AMD EPYC).", "Together these used 12 vCPU-minutes."]}}